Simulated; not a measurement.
{"formula": "YRh2IrC", "space_group": "P4/mmm", "property": "electric field gradients and quadrupole couplings", "method": {"name": "r²SCAN", "program": "dft", "known_error": "These runs use's own PAW data, which differ from the ground state's."}, "notes": ["The gradients are for atoms at rest. Vzz is the tensor's principal value of largest size. A coupling is the size of eQVzz/h, for the isotope's tabulated quadrupole moment Q (Stone, IAEA, INDC(NDS)-0833, 2021).", "Spin–orbit coupling is left out, which can move the gradients at and beside Ir. In our tests it moved some heavy elements' by next to nothing, and Bi's in Bi₂Se₃ by over half."], "caution": "Some of these results are doubtful; see the notes after them.", "values": {"sites": {"Y": {"Vzz_1e21_V_per_m2": 1.87, "asymmetry": 0.0}, "Rh": {"Vzz_1e21_V_per_m2": -2.11, "asymmetry": 0.05}, "Ir": {"Vzz_1e21_V_per_m2": -12.2, "asymmetry": 0.0, "Vzz_axis": "along c (towards a neighbouring C)", "isotope": "191Ir", "quadrupole_coupling_size_MHz": 240, "highest_NQR_line_MHz": 120}, "C": {"Vzz_1e21_V_per_m2": -1.08, "asymmetry": 0.0}}}, "structure": {"cell": {"a": 4.219, "c": 4.062}, "sites": [["Y", "1a", 0, 0, 0], ["Rh", "2e", 0, 0.5, 0.5], ["Ir", "1c", 0.5, 0.5, 0], ["C", "1d", 0.5, 0.5, 0.5]], "relaxed_in": "r²SCAN", "starting_structure": "a calculated one from the Alexandria database"}, "ground_state": {"method": "r²SCAN", "program": "dft", "energy_above_hull_meV_per_atom": 68, "magnetic_order": "none"}, "notes_on_the_results": {"notes": ["By Löwdin's projections in the DFT code, Ir's d orbitals hold 7.93 electrons, and dxy + dx²−y² − (dxz + dyz)/2 − dz² is +0.64, with z along the axis of Vzz. These counts move charge from anions to cations, so they compare only between sites with like neighbours, and to about 0.03 electron. A positive imbalance makes Vzz more positive, but uneven p orbitals, which aren't counted, often outweigh it.", "The gradient at Ir is less sure than the known error says.", "At Y, Rh and C, a coarser mesh of k-points may change the gradient by up to a quarter, or by 0.04 × 10²¹ V/m² where it is small."]}, "run_times": {"this_property": ["r²SCAN single point with electric field gradients (5 atoms, 5,488 k-points): 66 s on 4 vCPUs (Intel Xeon).", "r²SCAN single point with electric field gradients on a coarser k-mesh as a check (5 atoms, 2,592 k-points): 14 s on 4 vCPUs (Intel Xeon).", "r²SCAN single point (5 atoms, 1,152 k-points): 27 s on 4 vCPUs (Intel Xeon).", "Together these used 7.1 vCPU-minutes."]}}